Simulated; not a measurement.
{"formula": "WMoS4", "space_group": "P-6m2", "property": "a calculation that gave no result", "of": {"calculation": "the study of a defect in HSE06", "settings": {"put": "Re", "on": "W"}}, "method": {"name": "the study of a defect in HSE06, for the crystal as relaxed in r²SCAN+rVV10", "program": "VASP 6.6.1"}, "caution": "The crystal's structure or ground state is in some doubt; see the notes after the results.", "structure": {"cell": {"a": 3.171, "c": 12.464}, "sites": [["W", "1a", 0, 0, 0], ["Mo", "1d", "1/3", "2/3", 0.5], ["S", "2g", 0, 0, 0.3751], ["S", "2h", "1/3", "2/3", 0.1253]], "relaxed_in": "r²SCAN+rVV10", "starting_structure": "a calculated one from the Alexandria database"}, "ground_state": {"method": "r²SCAN+rVV10", "program": "our DFT code", "energy_above_hull_meV_per_atom": 0, "magnetic_order": "none"}, "notes_on_the_results": {"notes": ["Not enough of the hybrid's runs finished soundly to give an energy.", "The remaining notes are on the crystal's structure and ground state.", "The crystal's relaxation began in space group P3m1 with 6 atoms in the primitive cell, and ended within 0.03 Å of the higher symmetry of space group P-6m2.", "At its size, the gap in r²SCAN+rVV10 is typically 20 to 40% too narrow, by our tests, and can be under half the real one."]}, "run_times": {"this_calculation": ["Our DFT code, r²SCAN single point, 2 runs (6 atoms): 5 s (98 k-points) and 8 s (432 k-points) on 4 vCPUs (AMD EPYC).", "Our DFT code, r²SCAN single point with band energies, 3 runs (6 atoms, 225 k-points): from 5 s (bands at 17 k-points) to 13 s (bands at 179 k-points) on 4 vCPUs (AMD EPYC), summing to 24 s.", "Our DFT code, HSE06 single point with band energies (6 atoms, 225 k-points, bands at 1 k-point): 37 s on 16 vCPUs (AMD EPYC).", "Our DFT code, HSE06 single point (6 atoms, 225 k-points): 27 s on 16 vCPUs (AMD EPYC).", "Our DFT code, r²SCAN DFPT Γ-point phonons, permittivity and Born charges with their ground state (6 atoms, 225 k-points, 4,704-point non-uniform k-mesh for the field's response in a reduced basis): 7.6 min on 16 vCPUs (AMD EPYC).", "pydefect, finite-size charge corrections, 15 runs: 2 to 3 s each on 4 vCPUs (AMD EPYC), summing to 35 s."]}}